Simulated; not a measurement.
{"formula": "HfRhAuZn", "space_group": "I-4m2", "property": "electric field gradients and quadrupole couplings", "method": {"name": "r²SCAN", "program": "dft", "known_error": "These runs use's own PAW data, which differ from the ground state's."}, "notes": ["The gradients are for atoms at rest. Vzz is the tensor's principal value of largest size. A coupling is the size of eQVzz/h, for the isotope's tabulated quadrupole moment Q (Stone, IAEA, INDC(NDS)-0833, 2021).", "Spin–orbit coupling is left out, which can move the gradients at and beside Hf and Au. In our tests it moved some heavy elements' by next to nothing, and Bi's in Bi₂Se₃ by over half."], "caution": "Some of these results are doubtful; see the notes after them.", "structure": {"cell": {"a": 4.053, "c": 7.811}, "sites": [["Hf", "2a", 0, 0, 0], ["Rh", "2c", 0, 0.5, 0.25], ["Au", "2d", 0, 0.5, 0.75], ["Zn", "2b", 0, 0, 0.5]], "relaxed_in": "r²SCAN", "starting_structure": "a calculated one from the Alexandria database"}, "values": {"sites": {"Hf": {"Vzz_1e21_V_per_m2": -2.76, "asymmetry": 0.0, "isotope": "177Hf", "quadrupole_coupling_size_MHz": 225, "highest_NQR_line_MHz": 48.1}, "Rh": {"Vzz_1e21_V_per_m2": -6.01, "asymmetry": 0.0}, "Au": {"Vzz_1e21_V_per_m2": -1.64, "asymmetry": 0.0, "Vzz_axis": "along c", "isotope": "197Au", "quadrupole_coupling_size_MHz": 21.7, "highest_NQR_line_MHz": 10.9}, "Zn": {"Vzz_1e21_V_per_m2": 0.53, "asymmetry": 0.0, "isotope": "67Zn", "quadrupole_coupling_size_MHz": 1.55, "highest_NQR_line_MHz": 0.466}}}, "ground_state": {"method": "r²SCAN", "program": "dft", "energy_above_hull_meV_per_atom": 75, "magnetic_order": "none"}, "notes_on_the_results": {"notes": ["By Löwdin's projections in the DFT code, Au's d orbitals hold 9.52 electrons, and dxy + dx²−y² − (dxz + dyz)/2 − dz² is −0.01, with z along the axis of Vzz. These counts move charge from anions to cations, so they compare only between sites with like neighbours, and to about 0.03 electron. A positive imbalance makes Vzz more positive, but uneven p orbitals, which aren't counted, often outweigh it.", "The gradient at Au is less sure than the known error says. Those of linear gold(I) were 11 to 38% too small, and those of square-planar gold(III) up to 1.9 mm/s off, most of all where the measured one is near zero.", "At Hf, Rh and Zn, a coarser mesh of k-points may change the gradient by up to a quarter, or by 0.04 × 10²¹ V/m² where it is small."]}, "run_times": {"this_property": ["r²SCAN single point with electric field gradients (4 atoms, 16,000 k-points): 2.1 min on 4 vCPUs (Intel Xeon).", "r²SCAN single point with electric field gradients on a coarser k-mesh as a check (4 atoms, 6,400 k-points): 31 s on 4 vCPUs (Intel Xeon).", "r²SCAN single point (4 atoms, 3,456 k-points): 43 s on 4 vCPUs (Intel Xeon).", "Together these used 13 vCPU-minutes."]}}